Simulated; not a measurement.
{"formula": "Ca2MnN2", "space_group": "C2/m", "property": "magnetic ground state among collinear orders", "method": {"name": "r²SCAN", "program": "dft", "known_error": "On insulators without a U in our tests, it told rightly whether a magnet has a net moment or is an antiferromagnet in 124 of 135, missed measured ordered moments by 0.4 μB on average, and gave an order to 9 of 22 that really have none. Its competing phases and elements may have used one too. Put on one zero, their energies agreed within 0.13 meV per atom in nine of ten, but about one magnetic run in fifty ended in another state."}, "notes": ["The moments are spins alone, and a site's is that within a sphere whose radius is about 0.4 of its atom's shortest bond.", "A label such as N1 counts that element's sites, in the structure's order."], "caution": "Some of these results are doubtful; see the notes after them.", "values": {"magnetic_order": "antiferromagnetic", "kind_of_order_is_decided_in_this_method": true, "net_moment_μB_per_formula_unit": 0.0, "site_moments_μB": {"Mn": [2.07, -2.07], "N1": [0.03, -0.03]}, "list_of_orders": [{"order": "the ground state's order (spins opposed in all of the Mn–Mn pairs at 2.48 Å, none at 4.48 Å, none at 5.02 Å, all at 6.67 Å and none at 6.69 Å)", "energy_meV_per_magnetic_atom": -152}, {"order": "spins opposed in all of the Mn–Mn pairs at 2.48 Å, all at 4.48 Å, none at 5.02 Å, all at 6.67 Å and all at 6.69 Å", "energy_meV_per_magnetic_atom": -146}, {"order": "spins opposed in all of the Mn–Mn pairs at 2.48 Å, none at 4.48 Å, all at 5.02 Å, none at 6.67 Å and all at 6.69 Å", "energy_meV_per_magnetic_atom": -146}, {"order": "spins opposed in all of the Mn–Mn pairs at 2.48 Å, all at 4.48 Å, all at 5.02 Å, none at 6.67 Å and none at 6.69 Å", "energy_meV_per_magnetic_atom": -145}, {"order": "parallel spins", "energy_meV_per_magnetic_atom": 0}]}, "structure": {"cell": {"a": 10.866, "b": 4.992, "c": 6.555, "beta": 118.79}, "sites": [["Ca", "4i", 0.0263, 0, 0.2628], ["Ca", "4i", 0.3229, 0, 0.8875], ["Mn", "4i", 0.3697, 0, 0.3725], ["N", "4i", 0.1918, 0, 0.1323], ["N", "4i", 0.4871, 0, 0.7049]], "relaxed_in": "r²SCAN", "starting_structure": "a calculated one from the Materials Project"}, "ground_state": {"method": "r²SCAN", "program": "dft", "energy_above_hull_meV_per_atom": 25}, "notes_on_the_results": {"notes": ["By their coarse meshes of k-points, the list's energies can be several meV off.", "Spins are opposed in all of the Mn–Mn pairs at 2.50 Å. The spins form alternating (101) layers, 2.1 Å apart.", "This is the lowest state found from 18 collinear starts. The list's distances and energies, per Mn, are from rougher runs with fewer k-points, on the structure relaxed from parallel spins. With the two compared states relaxed and with the full k-points, this state lies 203 meV per Mn below parallel spins. The list leaves out further states, from −137 up. In the list, the state at 0 is a metal.", "Without a U, the gap in r²SCAN of a compound with moments on an open d shell can be several times too narrow."]}}